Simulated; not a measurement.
{"material": "amorphous Zr₉₄Sc₆ oxide", "nominal_atomic_percent": {"O": 66.33, "Sc": 2.02, "Zr": 31.65}, "how_its_cells_were_made": "The learned potential PET-MAD-S 1.6 cooled 6 melts of about 101 atoms (starting temperature 3600 to 4100 K) at 79 to 270 K/ps, with its pressure corrected to DFT's, to 45% of their starting temperature, and then to 300 K in a few ps. VASP, in r²SCAN+rVV10 without spin, then relaxed each glass's atoms and volume at 0 K. Springs kept the hot anions from pairing. So fast a quench leaves more disorder than a real glass has, and the composition may really crystallise or unmix.", "cell": "Number 6 of 6. One cell's values scatter about the glass's.", "atoms_in_the_cell": {"O": 67, "Sc": 2, "Zr": 32}, "structure": {"method": "A learned potential's quench, last relaxed in r²SCAN+rVV10 by our DFT code.", "cubic_cell_side_angstrom": 10.827, "positions_angstrom": {"O": [[8.58, 10.28, 10.47], [1.44, 10.61, 10.64], [0.51, 2.99, 3.37], [9.84, 9.95, 6.51], [2.56, 4.43, 0.98], [6.1, 3.19, 1.86], [1.16, 1.06, 5.29], [0.73, 3.26, 7.48], [4.55, 7.14, 9.74], [5.77, 3.2, 4.56], [2.06, 8.43, 4.05], [4.89, 10.81, 8.22], [6.62, 8.54, 10.64], [3.16, 3.02, 4.71], [1.44, 9.82, 6.74], [9.68, 4.84, 1.88], [2.5, 4.38, 9.17], [8.61, 7.94, 7.18], [4.97, 4.65, 10.02], [6.97, 1.04, 5.52], [9.72, 2.04, 5.77], [8.23, 3.26, 8.69], [2.78, 9.03, 9.0], [9.35, 10.25, 3.93], [7.51, 9.68, 2.05], [4.39, 0.46, 5.4], [10.22, 1.23, 9.16], [1.62, 6.73, 9.4], [10.75, 7.57, 5.29], [4.87, 6.0, 7.18], [7.02, 9.3, 5.02], [8.31, 6.65, 5.04], [4.81, 8.54, 2.74], [0.86, 6.01, 2.98], [8.69, 7.09, 10.33], [7.07, 6.85, 1.88], [8.26, 4.23, 3.82], [0.41, 0.33, 2.23], [2.49, 4.81, 6.21], [10.25, 6.04, 8.01], [3.58, 5.82, 4.03], [5.7, 0.47, 2.65], [5.91, 6.05, 4.9], [9.56, 7.66, 2.98], [7.64, 4.67, 0.14], [7.11, 5.86, 8.7], [2.12, 7.54, 0.96], [0.19, 4.97, 5.27], [7.22, 4.42, 6.59], [3.97, 10.54, 0.48], [1.87, 1.1, 8.23], [4.75, 5.94, 1.27], [8.45, 1.81, 3.34], [10.8, 4.28, 10.23], [0.83, 2.2, 0.67], [2.02, 7.15, 6.92], [3.58, 2.32, 2.05], [6.09, 2.23, 9.92], [10.56, 8.94, 0.94], [8.78, 1.9, 0.61], [3.16, 1.97, 10.34], [7.53, 10.76, 8.14], [4.88, 3.25, 7.21], [10.41, 8.91, 9.03], [2.91, 0.2, 3.31], [6.17, 8.37, 7.68], [4.17, 8.93, 6.14]], "Sc": [[1.86, 6.44, 4.87], [0.85, 7.97, 2.52]], "Zr": [[10.4, 1.17, 3.89], [8.05, 3.46, 1.81], [1.3, 5.32, 7.85], [3.32, 0.14, 9.28], [7.75, 2.96, 5.3], [5.86, 10.33, 6.56], [2.71, 10.02, 5.14], [8.0, 8.92, 8.92], [9.11, 5.13, 9.48], [5.54, 9.65, 1.35], [7.39, 0.07, 3.71], [5.21, 6.65, 3.11], [0.1, 0.7, 7.14], [3.12, 5.95, 10.63], [1.36, 2.71, 9.48], [6.14, 3.92, 8.47], [10.31, 0.33, 0.33], [7.98, 1.44, 9.52], [6.32, 6.36, 10.74], [1.29, 3.26, 5.43], [0.18, 8.21, 7.21], [4.52, 4.54, 5.62], [4.06, 7.77, 7.82], [6.98, 6.54, 6.63], [2.38, 0.82, 1.48], [8.98, 8.6, 5.09], [0.71, 4.1, 1.62], [9.7, 5.72, 3.88], [8.56, 8.18, 1.25], [4.69, 3.11, 0.48], [1.2, 8.54, 10.27], [4.48, 1.78, 3.83]]}}, "density": {"method": "The volume that VASP's r²SCAN+rVV10 gave after the learned potential's quench.", "known_error": "It was 4% from the measured density (root mean square) in 45 oxide glasses and dense films.", "g_per_cm3": 5.34}, "thermal_conductivity": {"method": "Calculated by the harmonic theory of Allen and Feldman, in r²SCAN+rVV10 without spin, by our plane-wave PAW DFT code. That relaxed the cell's atoms again at its volume, to 0.003 eV/Å, and found its force constants by perturbation theory, at 500 eV and Γ. They were interpolated to 4×4×4 wavevectors, with the long-ranged forces of the Born charges. A mode's diffusivity sums its couplings to the others by the heat flux, and we gave that sum's delta function a Gaussian's standard deviation of 1.1 meV, which is four spacings of the lower half of the modes. The modes have Bose–Einstein statistics, and the structure is frozen at every temperature. Anharmonicity, the long free paths of sound waves, any electrons' heat and a film's interfaces are left out.", "known_error": "It usually reads low, and it failed its check on films. For about 55 bulk oxide glasses at room temperature, it gave a median 0.8 of the measured value, and 0.65 to 1.1 for eight in ten. About a quarter of those were measured as diffusivities, which we multiplied by our own heat capacities. For 19 oxide and nitride films the median was 0.8 too, but that range was 0.5 to 1.6, and it predicted the changes between one laboratory's films no better than assuming none. In–Zn and In–Ga–Zn oxides read 0.45 to 0.75, and no oxide of Hf or Zr could be checked. Other temperatures are nearly unchecked, and the cold values can be much lower still, as Si₃N₄'s was at 100 K.", "at_300_k_w_per_m_k": 1.05, "along_x_y_and_z_at_300_k_w_per_m_k": [1.04, 1.03, 1.09], "by_temperature_w_per_m_k": {"100 K": 0.497, "150 K": 0.715, "200 K": 0.87, "250 K": 0.977, "300 K": 1.05, "400 K": 1.14, "500 K": 1.19, "600 K": 1.22}}, "dielectric_response": {"method": "Perturbation theory in r²SCAN+rVV10 by our DFT code, on a shifted 2×2×2 mesh, with the ions' part from the harmonic modes at Γ. One soft mode can dominate that part in a cell.", "known_error": "These weren't themselves checked against measurements. In 356 oxide cells both constants were a median 2% above those of a method in VASP, whose static constant erred by about 25% against measured oxides. That one was 1.6 to 1.8 times too high for five of nine films with much La or Zr, and only 0.4 to 0.6 of the four highest measured constants, those of Nb₂O₅, SrTa₂O₆, LaLuO₃ and a bismuth borate.", "electronic_dielectric_constant": 4.7, "static_dielectric_constant": 25.8, "mean_born_charges_e": {"O": -2.59, "Sc": 3.78, "Zr": 5.19}}, "notes_on_the_results": {"remarks": ["1 of the 6 melts showed Bragg peaks at first, and ended amorphous only when cooled again, faster."]}, "run_times": ["r²SCAN+rVV10 relaxation, perturbation theory with a field and Allen–Feldman sums in our DFT code (101 atoms): 542 s on 16 vCPUs (AMD EPYC)."]}